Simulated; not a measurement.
{"formula": "CaLaRh2Al4", "space_group": "Amm2", "property": "electric field gradients and quadrupole couplings", "method": {"name": "r²SCAN", "program": "dft", "known_error": "In our tests on 74 crystals, 83 quadrupole couplings of various elements lay typically 10% from the measured ones, and within 25% four times in five, though small ones can be far off."}, "notes": ["The gradients are for atoms at rest. Vzz is the tensor's principal value of largest size. A coupling is the size of eQVzz/h, for the isotope's tabulated quadrupole moment Q (Stone, IAEA, INDC(NDS)-0833, 2021). A site's number counts its element's sites in the structure's order."], "caution": "Some of these results are doubtful; see the notes after them.", "values": {"sites": {"Ca": {"Vzz_1e21_V_per_m2": -3.82, "asymmetry": 0.78, "isotope": "43Ca", "quadrupole_coupling_size_MHz": 3.77, "highest_NQR_line_MHz": 0.755}, "La": {"Vzz_1e21_V_per_m2": 6.37, "asymmetry": 0.32, "isotope": "139La", "quadrupole_coupling_size_MHz": 31.7, "highest_NQR_line_MHz": 6.72}, "Rh1": {"Vzz_1e21_V_per_m2": 8.63, "asymmetry": 0.01}, "Rh2": {"Vzz_1e21_V_per_m2": 17.1, "asymmetry": 0.08}, "Al1": {"Vzz_1e21_V_per_m2": 2.74, "asymmetry": 0.18, "Vzz_axis": "along c", "isotope": "27Al", "quadrupole_coupling_size_MHz": 9.73, "highest_NQR_line_MHz": 2.9}, "Al2": {"Vzz_1e21_V_per_m2": 2.45, "asymmetry": 0.35, "Vzz_axis": "at 79° to its shortest bond (to Rh)", "isotope": "27Al", "quadrupole_coupling_size_MHz": 8.68, "highest_NQR_line_MHz": 2.55}}}, "structure": {"cell": {"a": 7.333, "b": 4.221, "c": 10.398}, "sites": [["Ca", "2a", 0, 0, 0], ["La", "2b", 0.5, 0, 0.1072], ["Rh", "2a", 0, 0, 0.2709], ["Rh", "2b", 0.5, 0, 0.8427], ["Al", "4c", 0.1868, 0, 0.7252], ["Al", "4c", 0.3024, 0, 0.385]], "relaxed_in": "r²SCAN", "starting_structure": "a calculated one from the Open Quantum Materials Database"}, "ground_state": {"method": "r²SCAN", "program": "dft", "energy_above_hull_meV_per_atom": 6, "magnetic_order": "none"}, "notes_on_the_results": {"notes": ["By Löwdin's projections, Al1's p orbital along the axis of Vzz holds 0.72 electrons, and the two across it 0.76 each on average; Al2's p orbital along the axis of Vzz holds 0.71 electrons, and the two across it 0.75 each on average. These counts move charge from anions to cations, so they compare only between sites with like neighbours, and to about 0.03 electron. In our tests an imbalance of under 0.2 electron followed the gradient poorly.", "At Ca, La, Rh1 and Rh2, a coarser mesh of k-points may change the gradient by up to a quarter, or by 0.04 × 10²¹ V/m² where it is small."]}, "run_times": {"this_property": ["r²SCAN single point with electric field gradients, 2 runs (8 atoms): 14 s (1,344 k-points) and 24 s (2,520 k-points) on 16 vCPUs (AMD EPYC).", "r²SCAN single point (8 atoms, 540 k-points): 32 s on 4 vCPUs (AMD EPYC).", "Together these used 12 vCPU-minutes."]}}